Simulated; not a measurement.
{"formula": "SrPt3Sb2", "space_group": "C2/m", "property": "relaxed structure and formation energy", "method": {"name": "r²SCAN", "program": "our DFT code", "known_error": "On compounds other than oxides and halides in our tests, it missed measured formation enthalpies by 0.06 eV per atom and volumes by 1.6% on average. Its competing phases and elements may have used any of our builds. Put on one zero, their energies agreed within 0.13 meV per atom in nine of ten, but about one magnetic run in fifty ended in another state."}, "notes": ["A learned potential took the relaxation's first steps, and DFT finished it. No distortion of lower symmetry was looked for, except any that an order of spins or orbitals brings, so the crystal may be unstable against one.", "The values with spin–orbit coupling rest on a further run, with no atom moved. All the others leave it out. In our tests on six compounds, our DFT code and VASP differed by 0.01 eV per atom on average in the coupling's effect on the formation energy.", "The hull is built from a list of measured and predicted phases of these elements, in the same method. Most of those were relaxed by a learned potential and then loosely by DFT, which in a few left the potential's cell as it was.", "In our tests the cohesive energies of 22 transition metals missed by 0.4 eV per atom on average, and a compound carries its elements' errors in proportion.", "The states at the Fermi level are averaged over about 0.1 eV.", "A label such as Sr1 counts that element's sites, in the structure's order.", "The formation energy is relative to fcc Sr (ferromagnetic in r²SCAN, unlike the real metal; the moments lower that metal by about 8 meV per Sr atom), fcc Pt and rhombohedral Sb.", "Our list of phases has no other structure of this formula, so none was compared."], "structure": {"cell": {"a": 17.193, "b": 4.332, "c": 10.857, "beta": 105.78}, "sites": [["Sr", "2a", 0, 0, 0], ["Sr", "4i", 0.1529, 0, 0.7], ["Pt", "2d", 0, 0.5, 0.5], ["Pt", "4i", 0.0483, 0, 0.3706], ["Pt", "4i", 0.2114, 0, 0.3522], ["Pt", "4i", 0.3491, 0, 0.0563], ["Pt", "4i", 0.366, 0, 0.8093], ["Sb", "4i", 0.2046, 0, 0.1001], ["Sb", "4i", 0.3439, 0, 0.5457], ["Sb", "4i", 0.4859, 0, 0.236]], "relaxed_in": "r²SCAN", "before_relaxation": {"source": "a calculated one from the Alexandria database", "space_group": "C2/m", "cell": {"a": 17.347, "b": 4.33, "c": 11.021, "beta": 105.92}, "sites": [["Sr", "2a", 0, 0, 0], ["Sr", "4i", 0.1513, 0, 0.6978], ["Pt", "2d", 0, 0.5, 0.5], ["Pt", "4i", 0.0506, 0, 0.3739], ["Pt", "4i", 0.2125, 0, 0.349], ["Pt", "4i", 0.3511, 0, 0.0588], ["Pt", "4i", 0.3659, 0, 0.8117], ["Sb", "4i", 0.2055, 0, 0.0983], ["Sb", "4i", 0.342, 0, 0.5461], ["Sb", "4i", 0.4878, 0, 0.2371]]}}, "values": {"formation_energy_eV_per_atom": -0.727, "energy_above_hull_meV_per_atom": 27, "cohesive_energy_eV_per_atom": 4.71, "band_gap_eV": 0.0, "states_at_fermi_level_per_eV_per_atom": 0.45, "unenhanced_sommerfeld_coefficient_mJ_per_K2_per_mol_of_atoms": 1.07, "density_g_per_cm3": 11.73, "volume_Å3_per_atom": 21.62, "magnetic_order": "none", "formation_energy_with_spin_orbit_eV_per_atom": -0.688, "band_gap_with_spin_orbit_eV": 0.0, "states_at_fermi_level_with_spin_orbit_per_eV_per_atom": 0.47, "dimensions_of_bonding": 3, "is_polar": false, "nearest_neighbours_Å": {"Pt–Sb": 2.62, "Sr–Pt": 3.33, "Sr–Sb": 3.39}, "neighbours": {"Sr1": "6 Sb (2 at 3.39 and 4 at 3.41 Å) and 10 Pt (4 at 3.42, 4 at 3.56 and 2 at 3.88 Å)", "Sr2": "9 Pt at 3.33 to 3.64 Å and 6 Sb (2 at 3.43, 2 at 3.45 and 2 at 3.54 Å) [2 more Sb at 4.07 to 4.19 Å]", "Pt1": "4 Sb (2 at 2.81 and 2 at 2.86 Å), 4 Pt at 2.83 Å and 4 Sr at 3.64 Å", "Pt2 and Pt5": "4 Sb at 2.67 to 2.84 Å, 3 Pt at 2.77 to 2.88 Å and 3 Sr at 3.33 to 3.88 Å [more Pt from 3.50 Å]", "Pt3": "4 Sb (1 at 2.64, 1 at 2.71 and 2 at 2.72 Å), 3 Pt (1 at 2.87 and 2 at 2.88 Å) and 2 Sr at 3.34 Å", "Pt4": "4 Sb (1 at 2.62, 1 at 2.66 and 2 at 2.75 Å), 1 Pt at 2.77 Å and 4 Sr (2 at 3.43 and 2 at 3.56 Å)", "Sb1": "6 Pt at 2.66 to 2.79 Å and 3 Sr (1 at 3.39 and 2 at 3.54 Å) [1 more Sr at 4.19 Å]", "Sb2": "7 Pt at 2.64 to 2.86 Å, 1 Sb at 3.23 Å and 2 Sr at 3.45 Å [1 more Sr at 4.07 Å]", "Sb3": "5 Pt at 2.62 to 2.81 Å, 1 Sb at 3.23 Å and 4 Sr (2 at 3.41 and 2 at 3.43 Å)"}, "lowest_mixture_of_other_formulas": [{"formula": "SrPt4Sb6", "space_group": "C2/c", "share_of_atoms": 0.458, "formation_energy_eV_per_atom": -0.691, "structure_is_by_analogy": true}, {"formula": "SrPt3", "space_group": "R-3m", "share_of_atoms": 0.333, "formation_energy_eV_per_atom": -0.782, "structure_is_from": "OQMD"}, {"formula": "SrPt2Sb2", "space_group": "P4/nmm", "share_of_atoms": 0.208, "formation_energy_eV_per_atom": -0.847, "structure_is_by_analogy": true}], "energy_above_that_mixture_meV_per_atom": 27}, "notes_on_the_results": {"notes": ["The relaxed crystal is itself among the listed phases, one from Alexandria.", "No lower state came from starting with parallel spins."]}, "run_times": {"relaxation_and_ground_state": ["The learned potential PET-MAD, first guess at the structure, which DFT may not use (18 atoms): 16 s on 4 vCPUs (Intel Xeon).", "Our DFT code, r²SCAN single point (18 atoms, 24 k-points, spin-polarised): 48 s on 4 vCPUs (Intel Xeon).", "Our DFT code, r²SCAN single point, 4 runs (18 atoms): from 12 s (96 k-points, light settings) to 42 s (240 k-points) on 16 vCPUs, summing to 91 s.", "Our DFT code, r²SCAN relaxation (18 atoms, 120 k-points, 5 steps): 43 s on 16 vCPUs (Intel Xeon).", "Our DFT code, r²SCAN single point with band energies (18 atoms, 120 k-points, bands at 183 k-points): 92 s on 16 vCPUs (Intel Xeon).", "Our DFT code, r²SCAN single point with density of states (18 atoms, 60 k-points, 480-point k-mesh for the density of states): 51 s on 16 vCPUs (Intel Xeon).", "Our DFT code, r²SCAN+SOC single point with density of states (18 atoms, 60 k-points, 480-point k-mesh for the density of states): 2.3 min on 16 vCPUs (Intel Xeon).", "Together these used 1.9 vCPU-hours."]}}